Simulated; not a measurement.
{"material": "Ni(111) on ScPO₄(100) (zircon structure)", "family": "metal films on oxides and halides", "design": {"metal": "Ni(111)", "substrate": "ScPO4(100)"}, "interface": "Ni(111) on ScPO₄(100) (zircon structure)", "metal_structure": "fcc", "model": "A clean film on a clean face, at 0 K. It is strained to a common cell with at least six of its atoms to a layer, and never to a smaller one or a multiple of that, even where the two lattices match, so it usually meets the face at many different sites. The work of adhesion is the work to part them, or twice the metal's surface energy if that is less. The contact angle follows from it by the Young–Dupré equation.", "method": "r²SCAN+rVV10 with PAW at 450 eV, in the DFT code. The learned potential PET-MAD searched for the face's reconstruction and the film's placing, and DFT relaxed the lowest that it found, with the ceramic's lower half held and the film's outer layers rigid. There is no dipole correction. Each material's crystal and surface energy, and an insulator's band edges, were calculated once beforehand, and aren't among this design's timed runs.", "check_against_measurements": {"summary": "The work of adhesion was compared with published wetting, mostly read at second hand (Harding 1970, Ogino 1973, Li 1992, Gladkikh 2015, and others). Nearly all is of liquid drops, whose works were divided by 0.78, the median ratio of the liquids' measured tensions to the calculated surface energies. On 46 pairs, changes were 0.73 J/m² off, against 0.84 for predicting none, but changes of substrate alone were no better than predicting none, and Fe, Co and Ni on silica came out about 1 J/m² too low. So the least change is supported only for a change of metal. A single contact angle, fitted to all pairs, does better, at 0.60. Pairs that reacted in the laboratory were left out, though some are allowed here, such as Ti on MgO. The angle was not scored, and the height and the barrier are unchecked. Three pairs that were found later, on Y₂O₃ and BaTiO₃, were missed by 0.4 to 0.6 J/m², and leave those figures nearly as they are. Only 16 of the listed crystals were compared, so the rest are unchecked, as are films of Sb, Bi and compounds.", "properties": {"work of adhesion": {"bar": "missed, with an error in a change of 0.73 J/m² where at most 0.45 was allowed, and 73% of signs right where 80% were needed", "least_change_taken_as_resolved": "0.8 J/m²"}}, "failed": {"a work of adhesion's change between two substrates": "an error in a change of 0.68 J/m², against a bar of 0.45 and 0.60 for predicting no change"}}, "warnings": ["The pair was screened for reactions by a potential with no spin, which can miss this metal's."], "work_of_adhesion_J_per_m2": 0.86, "work_to_part_J_per_m2": 0.86, "work_to_part_before_sides_relax_J_per_m2": 1.07, "work_to_part_by_PET_MAD_J_per_m2": 0.57, "given_back_as_sides_relax_J_per_m2": {"film": 0.03, "ceramic": 0.17}, "contact_angle_degrees": 131, "metal_surface_energy_J_per_m2": 2.47, "ceramic_surface_energy_mean_of_both_faces_J_per_m2": 0.94, "first_layer_above_highest_ceramic_atom_angstrom": 1.95, "first_layer_to_nearest_ceramic_atom": {"Ni–O": {"least_angstrom": 1.98, "mean_angstrom": 2.71, "film_atoms": 14, "film_atoms_near_the_least": 4, "near_means_within_angstrom": 0.35}, "Ni–Sc": {"least_angstrom": 3.21, "mean_angstrom": 3.57, "film_atoms": 14, "film_atoms_near_the_least": 7, "near_means_within_angstrom": 0.35}, "Ni–P": {"least_angstrom": 3.13, "mean_angstrom": 3.6, "film_atoms": 14, "film_atoms_near_the_least": 4, "near_means_within_angstrom": 0.35}}, "in_the_top_angstrom_of_a_cell_of_the_bare_face": "2 O", "area_angstrom2": 76.0, "film_principal_strains": [0.0309, 0.0123], "angle_as_laid_between_film_shortest_in_plane_bond_and_face_shortest_repeat_degrees": 10.7, "k_mesh": [4, 2, 1], "electron_barrier_with_HSE06_edges_eV": 2.29, "ceramic_HSE06_gap_on_its_mesh_eV": 6.75, "barrier_range_over_the_middle_atoms_eV": 0.15, "barrier_definition": "The bulk's HSE06 conduction edge, lined up on the electrostatic potential at the slab's middle atoms, less the slab's r²SCAN+rVV10 Fermi level. The range is the span of those atoms' line-ups. That span is between single sites of a thin, relaxed slab, and isn't the mean's error. In 173 test designs the innermost atoms alone moved the mean by at most about 0.25 eV.", "bulk_HSE06_and_r2SCAN_edges_seconds_on_16_CPUs": 99, "crystals": ["ScPO₄ is indexed in I41/amd, with a = 6.565 Å, c = 5.790 Å, as DFT relaxed it. It started from the Crystallography Open Database's entry 9001949, which PET-MAD relaxed first."], "structure_relaxed_by_PET_MAD": {"cell_angstrom": [[0.0, 6.565, 0.0], [-11.579, 0.0, 0.0], [0.0, 0.0, 27.791]], "elements": ["O", "O", "O", "O", "Sc", "Sc", "Sc", "Sc", "P", "P", "O", "O", "P", "P", "O", "O", "O", "O", "O", "O", "O", "O", "O", "O", "O", "O", "O", "O", "Sc", "Sc", "Sc", "Sc", "P", "P", "P", "P", "O", "O", "O", "O", "O", "O", "O", "O", "O", "O", "O", "O", "O", "O", "O", "O", "Sc", "Sc", "Sc", "Sc", "P", "P", "P", "P", "O", "O", "O", "O", "O", "O", "O", "O", "O", "O", "O", "O", "Ni", "Ni", "Ni", "Ni", "Ni", "Ni", "Ni", "Ni", "Ni", "Ni", "Ni", "Ni", "Ni", "Ni", "Ni", "Ni", "Ni", "Ni", "Ni", "Ni", "Ni", "Ni", "Ni", "Ni", "Ni", "Ni", "Ni", "Ni", "Ni", "Ni", "Ni", "Ni", "Ni", "Ni", "Ni", "Ni", "Ni", "Ni", "Ni", "Ni", "Ni", "Ni", "Ni", "Ni", "Ni", "Ni", "Ni", "Ni", "Ni", "Ni", "Ni", "Ni", "Ni", "Ni", "Ni", "Ni"], "positions_angstrom": [[-1.841, 0.001, 5.501], [-7.631, 0.001, 5.501], [-2.501, 3.282, 5.5], [-8.291, 3.282, 5.5], [-4.249, 3.284, 6.745], [-10.039, 3.284, 6.745], [-5.882, 0.0, 6.744], [-0.093, 0.0, 6.744], [-2.889, 0.0, 6.591], [-8.678, 0.0, 6.591], [-3.914, 5.397, 6.571], [-9.703, 5.397, 6.571], [-1.454, 3.283, 6.59], [-7.244, 3.283, 6.59], [-3.911, 1.169, 6.576], [-9.701, 1.169, 6.576], [-0.43, 2.115, 6.573], [-6.219, 2.115, 6.573], [-0.43, 4.452, 6.573], [-6.22, 4.452, 6.573], [-1.984, 6.563, 7.872], [-7.774, 6.563, 7.872], [-2.358, 3.284, 7.872], [-8.148, 3.284, 7.872], [-5.323, 6.564, 8.785], [-11.112, 6.564, 8.785], [-4.81, 3.283, 8.785], [-10.6, 3.283, 8.785], [-1.448, 0.0, 9.972], [-7.237, 0.0, 9.972], [-2.895, 3.282, 9.972], [-8.685, 3.282, 9.972], [-5.79, 3.282, 9.972], [-0.0, 3.282, 9.972], [-4.342, 0.0, 9.972], [-10.132, 0.0, 9.972], [-0.975, 4.47, 9.972], [-6.765, 4.47, 9.972], [-3.367, 5.378, 9.972], [-9.157, 5.378, 9.972], [-0.975, 2.095, 9.972], [-6.765, 2.095, 9.972], [-3.367, 1.187, 9.972], [-9.157, 1.187, 9.972], [-4.819, 3.276, 11.175], [-10.614, 3.287, 11.181], [-5.309, -0.004, 11.181], [-11.102, 0.006, 11.176], [-2.389, 3.273, 12.089], [-8.192, 3.27, 12.11], [-1.956, 6.569, 12.094], [-7.734, 6.576, 12.11], [-4.311, 3.277, 13.241], [-10.106, 3.286, 13.265], [-5.814, 6.559, 13.262], [-0.032, 6.566, 13.245], [-2.906, 6.572, 13.303], [-8.712, 6.551, 13.297], [-1.439, 3.266, 13.297], [-7.21, 3.294, 13.293], [-3.919, 1.167, 13.326], [-9.677, 1.185, 13.343], [-0.426, 2.107, 13.321], [-6.243, 2.096, 13.334], [-3.872, 5.376, 13.349], [-9.716, 5.384, 13.274], [-0.476, 4.464, 13.348], [-6.207, 4.462, 13.272], [-1.877, 6.624, 14.442], [-7.735, 6.491, 14.479], [-2.47, 3.213, 14.434], [-8.18, 3.356, 14.479], [-1.795, 7.006, 16.342], [-0.9, 11.249, 16.442], [-0.095, 8.913, 16.398], [-4.312, 7.494, 16.397], [-3.509, 5.156, 16.442], [-2.615, 9.414, 16.334], [-6.7, 7.971, 16.439], [-5.885, 5.613, 16.422], [-5.11, 9.846, 16.406], [-9.299, 8.435, 16.451], [-8.391, 6.13, 16.337], [-7.614, 10.285, 16.345], [-10.885, 6.566, 16.406], [-10.1, 10.787, 16.418], [-1.52, 8.443, 18.299], [-0.68, 6.119, 18.344], [0.153, 10.326, 18.361], [-3.964, 8.93, 18.317], [-3.153, 6.584, 18.34], [-2.327, 10.796, 18.343], [-6.479, 9.399, 18.34], [-5.632, 7.046, 18.359], [-4.818, 11.261, 18.364], [-8.951, 9.863, 18.353], [-8.115, 7.513, 18.349], [-7.306, 5.154, 18.314], [-10.613, 7.982, 18.361], [-9.746, 5.653, 18.325], [-1.217, 9.876, 20.29], [-0.39, 7.531, 20.29], [0.437, 5.187, 20.29], [-3.698, 10.345, 20.29], [-2.871, 8.0, 20.29], [-2.044, 5.656, 20.29], [-6.18, 10.814, 20.29], [-5.352, 8.469, 20.29], [-4.525, 6.125, 20.29], [-8.661, 11.283, 20.29], [-7.834, 8.938, 20.29], [-7.007, 6.594, 20.29], [-10.315, 9.407, 20.29], [-9.488, 7.062, 20.29], [-1.768, 7.062, 22.291], [-0.941, 11.283, 22.291], [-0.114, 8.938, 22.291], [-4.25, 7.531, 22.291], [-3.423, 5.187, 22.291], [-2.596, 9.407, 22.291], [-6.731, 8.0, 22.291], [-5.904, 5.656, 22.291], [-5.077, 9.876, 22.291], [-9.212, 8.469, 22.291], [-8.385, 6.125, 22.291], [-7.558, 10.345, 22.291], [-10.866, 6.594, 22.291], [-10.039, 10.814, 22.291]]}, "structure_relaxed_by_DFT": {"cell_angstrom": [[0.0, 6.565, 0.0], [-11.579, 0.0, 0.0], [0.0, 0.0, 27.791]], "elements": ["O", "O", "O", "O", "Sc", "Sc", "Sc", "Sc", "P", "P", "O", "O", "P", "P", "O", "O", "O", "O", "O", "O", "O", "O", "O", "O", "O", "O", "O", "O", "Sc", "Sc", "Sc", "Sc", "P", "P", "P", "P", "O", "O", "O", "O", "O", "O", "O", "O", "O", "O", "O", "O", "O", "O", "O", "O", "Sc", "Sc", "Sc", "Sc", "P", "P", "P", "P", "O", "O", "O", "O", "O", "O", "O", "O", "O", "O", "O", "O", "Ni", "Ni", "Ni", "Ni", "Ni", "Ni", "Ni", "Ni", "Ni", "Ni", "Ni", "Ni", "Ni", "Ni", "Ni", "Ni", "Ni", "Ni", "Ni", "Ni", "Ni", "Ni", "Ni", "Ni", "Ni", "Ni", "Ni", "Ni", "Ni", "Ni", "Ni", "Ni", "Ni", "Ni", "Ni", "Ni", "Ni", "Ni", "Ni", "Ni", "Ni", "Ni", "Ni", "Ni", "Ni", "Ni", "Ni", "Ni", "Ni", "Ni", "Ni", "Ni", "Ni", "Ni", "Ni", "Ni"], "positions_angstrom": [[-1.841, 0.001, 5.501], [-7.631, 0.001, 5.501], [-2.501, 3.282, 5.5], [-8.291, 3.282, 5.5], [-4.249, 3.284, 6.745], [-10.039, 3.284, 6.745], [-5.882, 0.0, 6.744], [-0.093, 0.0, 6.744], [-2.889, 0.0, 6.591], [-8.678, 0.0, 6.591], [-3.914, 5.397, 6.571], [-9.703, 5.397, 6.571], [-1.454, 3.283, 6.59], [-7.244, 3.283, 6.59], [-3.911, 1.169, 6.576], [-9.701, 1.169, 6.576], [-0.43, 2.115, 6.573], [-6.219, 2.115, 6.573], [-0.43, 4.452, 6.573], [-6.22, 4.452, 6.573], [-1.984, 6.563, 7.872], [-7.774, 6.563, 7.872], [-2.358, 3.284, 7.872], [-8.148, 3.284, 7.872], [-5.323, 6.564, 8.785], [-11.112, 6.564, 8.785], [-4.81, 3.283, 8.785], [-10.6, 3.283, 8.785], [-1.448, 0.0, 9.972], [-7.237, 0.0, 9.972], [-2.895, 3.282, 9.972], [-8.685, 3.282, 9.972], [-5.79, 3.282, 9.972], [-0.0, 3.282, 9.972], [-4.342, 0.0, 9.972], [-10.132, 0.0, 9.972], [-0.975, 4.47, 9.972], [-6.765, 4.47, 9.972], [-3.367, 5.378, 9.972], [-9.157, 5.378, 9.972], [-0.975, 2.095, 9.972], [-6.765, 2.095, 9.972], [-3.367, 1.187, 9.972], [-9.157, 1.187, 9.972], [-4.811, 3.274, 11.16], [-10.605, 3.287, 11.163], [-5.318, -0.005, 11.163], [-11.112, 0.007, 11.159], [-2.397, 3.275, 12.048], [-8.2, 3.269, 12.064], [-1.95, 6.569, 12.05], [-7.725, 6.573, 12.066], [-4.315, 3.272, 13.262], [-10.104, 3.29, 13.269], [-5.826, 6.551, 13.27], [-0.034, 6.571, 13.262], [-2.91, 6.574, 13.253], [-8.716, 6.552, 13.244], [-1.44, 3.268, 13.252], [-7.214, 3.29, 13.246], [-3.92, 1.169, 13.268], [-9.676, 1.187, 13.282], [-0.429, 2.109, 13.267], [-6.254, 2.089, 13.287], [-3.869, 5.374, 13.299], [-9.715, 5.383, 13.212], [-0.481, 4.468, 13.3], [-6.216, 4.458, 13.217], [-1.888, 6.625, 14.394], [-7.749, 6.488, 14.432], [-2.463, 3.216, 14.391], [-8.188, 3.35, 14.428], [-1.782, 7.008, 16.33], [-0.896, 11.253, 16.426], [-0.077, 8.912, 16.39], [-4.297, 7.518, 16.385], [-3.482, 5.165, 16.426], [-2.596, 9.41, 16.326], [-6.683, 7.978, 16.422], [-5.86, 5.628, 16.408], [-5.087, 9.864, 16.389], [-9.271, 8.442, 16.42], [-8.365, 6.127, 16.328], [-7.591, 10.291, 16.332], [-10.869, 6.571, 16.386], [-10.092, 10.801, 16.4], [-1.496, 8.454, 18.306], [-0.66, 6.124, 18.34], [0.168, 10.327, 18.357], [-3.954, 8.934, 18.32], [-3.137, 6.597, 18.338], [-2.312, 10.809, 18.341], [-6.46, 9.404, 18.336], [-5.624, 7.046, 18.356], [-4.797, 11.262, 18.365], [-8.933, 9.879, 18.346], [-8.103, 7.528, 18.344], [-7.282, 5.166, 18.314], [-10.583, 7.98, 18.351], [-9.727, 5.653, 18.311], [-1.205, 9.875, 20.308], [-0.378, 7.53, 20.308], [0.449, 5.186, 20.308], [-3.686, 10.344, 20.308], [-2.859, 7.999, 20.308], [-2.032, 5.655, 20.308], [-6.167, 10.813, 20.308], [-5.34, 8.468, 20.308], [-4.513, 6.124, 20.308], [-8.649, 11.282, 20.308], [-7.822, 8.937, 20.308], [-6.994, 6.592, 20.308], [-10.303, 9.406, 20.308], [-9.476, 7.061, 20.308], [-1.756, 7.062, 22.309], [-0.929, 11.282, 22.309], [-0.102, 8.937, 22.309], [-4.238, 7.53, 22.309], [-3.41, 5.186, 22.309], [-2.583, 9.406, 22.309], [-6.719, 7.999, 22.309], [-5.892, 5.655, 22.309], [-5.065, 9.875, 22.309], [-9.2, 8.468, 22.309], [-8.373, 6.124, 22.309], [-7.546, 10.344, 22.309], [-10.854, 6.592, 22.309], [-10.027, 10.813, 22.309]]}, "run_times": ["search of a film's placings with PET-MAD (128 atoms): 166 s on 16 vCPUs (AMD EPYC).", "r²SCAN+rVV10 relaxation of a slab (128 atoms): 558 s on 60 vCPUs (Intel Xeon).", "r²SCAN+rVV10 relaxation of a slab, 4 runs (56 to 72 atoms): 34 to 265 s each on 16 vCPUs (AMD EPYC).", "r²SCAN+rVV10 levels of a slab (128 atoms): 189 s on 60 vCPUs (Intel Xeon)."]}